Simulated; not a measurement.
{"formula": "Cs2PbBr2Cl4", "space_group": "I4/mmm", "property": "effective masses", "method": {"name": "r²SCAN+rVV10 without spin–orbit coupling or phonons, as the bare bands' conductivity masses, averaged over each edge's carriers at 300 K", "program": "The DFT code and BoltzTraP2 26.3.1", "known_error": "In our tests against HSE06 with spin–orbit coupling, r²SCAN's mean masses were 8% off for the electrons of 12 semiconductors and 13% off for the holes of nine, which were mostly too light."}, "notes": ["A carrier's mass is the harmonic mean over directions.", "The distance to the next band is the least at one k-point, among the states within 0.1 eV of the edge.", "Spin–orbit coupling on its heavy atoms can change the masses markedly.", "Spin–orbit coupling splits a degenerate valence top, and can make the holes' density-of-states mass lighter."], "caution": "The crystal's structure or ground state is in some doubt; see the notes after the results.", "structure": {"cell": {"a": 7.553, "c": 10.264}, "sites": [["Cs", "4d", 0, 0.5, 0.25], ["Pb", "2a", 0, 0, 0], ["Br", "4e", 0, 0, 0.2603], ["Cl", "8h", 0.24, 0.24, 0]], "relaxed_in": "r²SCAN+rVV10", "starting_structure": "a calculated one from the Alexandria database"}, "values": {"electron_mass_mₑ": 0.4, "electron_masses_by_direction_mₑ": {"in the ab plane": 0.45, "along c": 0.33}, "electron_density_of_states_mass_mₑ": 0.39, "effective_density_of_conduction_states_at_300_K_per_cm3": 6e+18, "conduction_bottom_at": "Γ", "distance_to_the_next_conduction_band_eV": "over 5", "hole_mass_mₑ": 1.8, "hole_masses_by_direction_mₑ": {"in the ab plane": 2.6, "along c": 1.2}, "hole_density_of_states_mass_mₑ": 4.8, "effective_density_of_valence_states_at_300_K_per_cm3": 2.7e+20, "valence_top_at": "Γ", "distance_to_the_next_valence_band_eV": 0.0}, "ground_state": {"method": "r²SCAN+rVV10", "program": "dft", "energy_above_hull_meV_per_atom": 8, "magnetic_order": "none"}, "notes_on_the_results": {"notes": ["Electrons, whose edge lies at Γ: 0.45 mₑ in the ab plane and 0.33 along c, with a harmonic mean of 0.40. Their density-of-states mass, with all bands and valleys, is 0.39 mₑ. At the edge's own wavevector, the next band lies 5.18 eV higher. Among the states within 0.1 eV of the edge, that vertical distance falls to about 5.12 eV.", "Two bands meet at the valence top, to within 5 meV.", "The remaining notes are on the crystal's structure and ground state.", "At its size, the gap in r²SCAN+rVV10 is typically 20 to 40% too narrow, by our tests, and can be under half the real one."]}, "run_times": {"this_property": ["r²SCAN+rVV10 single point with band energies, 2 runs (9 atoms, 3×3×3 k-mesh): 12 s (bands at 27 k-points) and 12 s (bands at 29 k-points) on 4 vCPUs (Intel Xeon).", "r²SCAN+rVV10 single point with band energies, 4 runs (9 atoms, 3×3×3 k-mesh): from 8 s (bands at 145 k-points) to 23 s (bands at 320 k-points) on 16 vCPUs, summing to 59 s.", "BoltzTraP2, band interpolation and Boltzmann transport (9 atoms, 8 bands, 435 irreducible k-points): 11 s on 4 vCPUs (AMD EPYC).", "Together these used 18 vCPU-minutes."]}}